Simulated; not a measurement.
{"formula": "C18H12F3NO3", "space_group": "P-1", "property": "effective masses", "method": {"name": "r²SCAN+rVV10 without spin–orbit coupling or phonons, as the bare bands' conductivity masses, averaged over each edge's carriers at 300 K", "program": "The DFT code and BoltzTraP2 26.3.1"}, "notes": ["A carrier's mass is the harmonic mean over directions.", "The distance to the next band is the least at one k-point, among the states within 0.1 eV of the edge.", "A density-of-states mass gives the effective density of states at 300 K, and can lie under the conductivity mass where a band isn't parabolic.", "Values are capped at 50 mₑ. A heavier mass is only rough, and the interpolation's noise can make it far too light.", "Coordinates of k are in the reciprocal axes of the conventional cell.", "The remaining notes are on the crystal's structure and ground state.", "In a crystal of molecules, the gap in r²SCAN+rVV10 was typically 35 to 45% narrower than by G₀W₀ in our tests."], "caution": "The crystal's structure or ground state is in some doubt; see the notes after the results.", "structure": {"cell": {"a": 6.572, "b": 9.479, "c": 12.165, "alpha": 77.01, "beta": 84.3, "gamma": 80.77}, "sites": [["C", "2i", 0.0245, 0.3149, 0.3617], ["C", "2i", 0.0795, 0.7177, 0.9517], ["C", "2i", 0.1534, 0.8747, 0.5872], ["C", "2i", 0.1737, 0.3965, 0.3184], ["C", "2i", 0.1651, 0.6376, 0.5739], ["C", "2i", 0.2466, 0.8378, 0.3086], ["C", "2i", 0.2703, 0.6925, 0.8768], ["C", "2i", 0.2327, 0.8703, 0.192], ["C", "2i", 0.3414, 0.5512, 0.8613], ["C", "2i", 0.397, 0.1735, 0.8342], ["C", "2i", 0.3651, 0.3595, 0.2551], ["C", "2i", 0.3828, 0.2062, 0.7178], ["C", "2i", 0.3764, 0.808, 0.8242], ["C", "2i", 0.4416, 0.2173, 0.2408], ["C", "2i", 0.4385, 0.8001, 0.3545], ["C", "2i", 0.4614, 0.7672, 0.4802], ["C", "2i", 0.4106, 0.8653, 0.1202], ["C", "2i", 0.4789, 0.4736, 0.2052], ["H", "2i", 0.1415, 0.5066, 0.3341], ["H", "2i", 0.1059, 0.8453, 0.3628], ["H", "2i", 0.0822, 0.8998, 0.1577], ["H", "2i", 0.2577, 0.1782, 0.8898], ["H", "2i", 0.2331, 0.2374, 0.6821], ["H", "2i", 0.2574, 0.4616, 0.9013], ["H", "2i", 0.3597, 0.1265, 0.2797], ["H", "2i", 0.3179, 0.9181, 0.8337], ["H", "2i", 0.4222, 0.583, 0.2176], ["H", "2i", 0.4427, 0.3386, 0.4952], ["H", "2i", 0.4639, 0.1491, 0.4974], ["H", "2i", 0.4004, 0.8906, 0.0294], ["O", "2i", 0.0223, 0.1719, 0.3544], ["O", "2i", 0.1923, 0.9968, 0.5765], ["O", "2i", 0.2248, 0.5213, 0.5475], ["N", "2i", 0.2667, 0.7599, 0.547], ["F", "2i", 0.0343, 0.8578, 0.9631], ["F", "2i", 0.089, 0.315, 0.0868], ["F", "2i", 0.097, 0.6342, 0.0572]], "relaxed_in": "r²SCAN+rVV10", "starting_structure": "a measured one from the Crystallography Open Database"}, "values": {"electron_mass_mₑ": "over 50", "electron_masses_by_direction_mₑ": {"at 10° from b": 33, "at 24° from [10−1]": 39, "at 24° from [101]": "over 50"}, "electron_density_of_states_mass_mₑ": 15, "effective_density_of_conduction_states_at_300_K_per_cm3": 1.4e+21, "conduction_bottom_at": "zone-boundary point k = (0, 0.5, 0)", "distance_to_the_next_conduction_band_eV": 0.04, "hole_mass_mₑ": 24, "hole_masses_by_direction_mₑ": {"at 10° from b": 12, "at 22° from the normal to the bc plane": 35, "at 16° from [1−11]": "over 50"}, "hole_density_of_states_mass_mₑ": 13, "effective_density_of_valence_states_at_300_K_per_cm3": 1.2e+21, "valence_top_at": "near k = (0.17, 0.17, −0.17)", "distance_to_the_next_valence_band_eV": 0.01}, "ground_state": {"method": "r²SCAN+rVV10", "program": "dft", "energy_above_hull_meV_per_atom": 267, "magnetic_order": "none"}, "notes_on_the_results": {"notes": ["Electrons, whose edge lies at the zone-boundary point k = (0, 0.5, 0): 32.8 mₑ at 10° from b, 39.1 at 24° from [10−1] and 350 at 24° from [101], with a harmonic mean of 51. Their density-of-states mass, with all bands and valleys, is 14.7 mₑ. At the edge's own wavevector, the next band lies 0.14 eV higher. Among the states within 0.1 eV of the edge, that vertical distance falls to about 0.04 eV.", "Holes, whose edge lies at a point near k = (0.17, 0.17, −0.17): 11.7 mₑ at 10° from b, 35.4 at 22° from the normal to the bc plane and 84 at 16° from [1−11], with a harmonic mean of 23.9. Their density-of-states mass, with all bands and valleys, is 13.0 mₑ. At the edge's own wavevector, the next band lies 0.09 eV lower. Among the states within 0.1 eV of the edge, that vertical distance falls to about 0.01 eV.", "The remaining notes are on the crystal's structure and ground state.", "The crystal's relaxation moved far from the starting structure.", "Its volume ends 9% smaller than in the measured structure from which it began. The calculation leaves out thermal and zero-point expansion."], "on_the_method": {"known_error": "We have no test on crystals of molecules or on bands as narrow as its electrons' and holes', whose masses depend strongly on the functional, and whose real carriers often hop as small polarons."}}, "run_times": {"this_property": ["r²SCAN+rVV10 single point with band energies, 5 runs (74 atoms, 18 k-points): from 20 s (bands at 1 k-point) to 3.0 min (bands at 175 k-points) on 16 vCPUs (Intel Xeon), summing to 8.2 min.", "BoltzTraP2, band interpolation and Boltzmann transport (74 atoms, 6 bands, 185 irreducible k-points): 7 s on 4 vCPUs (Intel Xeon).", "Together these used 2.2 vCPU-hours."]}}